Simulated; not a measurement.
{"formula": "Ba2ZrO4", "space_group": "I4/mmm", "property": "infrared spectrum", "method": {"name": "r²SCAN, from the harmonic vibrations at Γ and the Born charges", "program": "dft", "known_error": "In our tests of r²SCAN on 200 measured infrared and Raman lines of 41 crystals, half of the frequencies were within 1.6% and nine in ten within 7%, soft ones worst, but no intensity was compared with a measurement."}, "notes": ["By symmetry, the optical modes are 2A1g + 2Eg, seen in Raman spectra alone; 3A2u + 4Eu, seen in infrared spectra alone; and B2u, seen in neither.", "The lines are at their harmonic, transverse frequencies. Stability away from Γ wasn't calculated. Only some are described one by one, mostly the strongest. Intensities are areas, averaged over directions and for a mole of the formula as it's written. A relative one has the largest as 100, and is null where symmetry forbids the line. Brackets give the direction of the field that is absorbed. Only the main shares of the kinetic energy are given. A line with no motion named may still stretch bonds.", "The remaining notes are on the crystal's structure and ground state.", "The gap in r²SCAN is typically 20 to 30% too narrow, by our tests."], "caution": "Some of these results are doubtful; see the notes after them.", "values": {"infrared_active_lines": 7, "strongest_line_cm-1": 221, "its_intensity_km_per_mol": 1877, "total_intensity_km_per_mol": 7600, "highest_polar_longitudinal_frequency_cm-1": 643, "lines": [{"frequency_cm-1": 83, "symmetry": "Eg", "relative_intensity": null, "raman_active": true, "kinetic_energy": "Ba 98%"}, {"frequency_cm-1": 102, "symmetry": "Eu (⊥ c)", "relative_intensity": 72, "raman_active": false, "kinetic_energy": "O 61%, Ba 28%"}, {"frequency_cm-1": 154, "symmetry": "A2u (∥ c)", "relative_intensity": 22, "raman_active": false, "kinetic_energy": "Ba 35%, O 34%, Zr 31%"}, {"frequency_cm-1": 173, "symmetry": "Eu (⊥ c)", "relative_intensity": 16, "raman_active": false, "kinetic_energy": "O 55%, Zr 37%"}, {"frequency_cm-1": 221, "symmetry": "Eu (⊥ c)", "relative_intensity": 100, "raman_active": false, "kinetic_energy": "O 71%, Zr 28%"}, {"frequency_cm-1": 316, "symmetry": "A2u (∥ c)", "relative_intensity": 95, "raman_active": false, "kinetic_energy": "O 52%, Zr 48%", "motion": "stretches Zr–O"}, {"frequency_cm-1": 426, "symmetry": "A2u (∥ c)", "relative_intensity": 19, "raman_active": false, "kinetic_energy": "O 99%"}, {"frequency_cm-1": 510, "symmetry": "Eu (⊥ c)", "relative_intensity": 82, "raman_active": false, "kinetic_energy": "O 98%", "motion": "stretches Zr–O"}, {"frequency_cm-1": 533, "symmetry": "A1g", "relative_intensity": null, "raman_active": true, "kinetic_energy": "O 100%", "motion": "stretches Zr–O"}], "all_absorbing_lines_cm-1": [102, 154, 173, 221, 316, 426, 510], "their_relative_intensities": [72, 22, 16, 100, 95, 19, 82]}, "structure": {"cell": {"a": 4.196, "c": 13.475}, "sites": [["Ba", "4e", 0, 0, 0.3526], ["Zr", "2a", 0, 0, 0], ["O", "4c", 0, 0.5, 0], ["O", "4e", 0, 0, 0.1572]], "relaxed_in": "r²SCAN", "starting_structure": "a calculated one from the Materials Project"}, "ground_state": {"method": "r²SCAN", "program": "dft", "energy_above_hull_meV_per_atom": 0, "magnetic_order": "none"}, "notes_on_the_results": {"notes": ["The second strongest line, at 316 cm⁻¹, is 95% as strong as the strongest, so a small error could make them change places.", "The Born charges, as means over directions and each element's atoms, are 2.67 for Ba, 5.61 for Zr and −2.74 for O."]}, "run_times": {"this_property": ["r²SCAN DFPT Γ-point phonons, permittivity and Born charges with their ground state (7 atoms, 72 k-points, 72-point k-mesh for the field's response in a reduced basis): 3.1 min on 4 vCPUs (Intel Xeon 6975P-C)."]}}